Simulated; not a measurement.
{"formula": "Ga2UCl6", "space_group": "P2_1/c", "property": "refractive index and optical absorption", "method": {"name": "r²SCAN+U by independent particles, moved to HSE06's gap, without excitons, local fields, phonons or spin–orbit coupling", "program": "dft", "known_error": "We have no test on magnets, and in our tests on 54 other crystals with direct gaps over 1.2 eV, it missed the refractive index measured below the gap by 3% on average."}, "notes": ["In a magnet one shift for all transitions is crude, and those within an ion's own shell, which colour many such crystals, are missing. With uranium, spin–orbit coupling could lower the edge by anything from almost nothing to about 1.2 eV, and no value from this spectrum is corrected for that. If p, d or f levels of uranium form a band edge, spin–orbit coupling mixes them, which can brighten a weak or forbidden transition, though not one that parity forbids, and can shrink the spread between polarisations. r²SCAN+U misplaces the f levels of uranium, so the transitions from or to them are unreliable.", "Spin–orbit coupling, which is left out, splits a partly filled f shell, and may change the gap and this spectrum markedly.", "The onsets share the error of HSE06's gap. We have no test on such magnets, and in our tests on four magnetic dioxides of actinides HSE06 missed the measured gap by 0.3 eV on average.", "Coordinates of k are in the reciprocal axes of the conventional cell.", "The remaining notes are on the crystal's structure and ground state.", "The ground state's moments on uranium are the spins alone, without the orbital moments that spin–orbit coupling brings. The real moments on uranium, and their order, may be quite different, or they may vanish.", "In our tests on UO₂, CeO₂ and CeF₃, the gap in r²SCAN+U was about 1 to 3 eV too narrow (against the measured gaps in Chen and Kaltsoyannis, J. Phys. Chem. C 126, 11426, 2022; Lukens et al., Chemical Science, 2023; and Itoh et al., Journal of Luminescence, 2009).", "With spin–orbit coupling a gap in r²SCAN+U is usually too narrow, so it needn't be nearer the real one than the gap without.", "r²SCAN+U can choose the wrong magnetic order, or give one to a crystal that really has none."], "caution": "Some of these results are doubtful; see the notes after them.", "structure": {"cell": {"a": 7.139, "b": 7.883, "c": 11.807, "beta": 122.04}, "sites": [["Ga", "4e", 0.3186, 0.1052, 0.7926], ["U", "2a", 0, 0, 0], ["Cl", "4e", 0.1065, 0.0454, 0.2471], ["Cl", "4e", 0.2404, 0.7747, 0.5718], ["Cl", "4e", 0.3601, 0.1657, 0.0401]], "relaxed_in": "r²SCAN+U (U = 1 eV on uranium)", "starting_structure": "a calculated one from the Alexandria database"}, "values": {"refractive_index_at_long_wavelengths": 1.85, "electronic_permittivity": 3.44, "refractive_index_at_589_nm": 1.9, "refractive_index_at_589_nm_by_polarisation": {"along b": 1.88, "nearly perpendicular to the ab plane": 1.9, "at 5° from a": 1.92}, "birefringence_at_long_wavelengths": 0.035, "birefringence_at_589_nm": 0.039, "abbe_number": 24, "onset_of_direct_absorption_at_1_per_μm_eV": 3.57, "onset_above_band_gap_eV": 0.47, "onset_of_direct_absorption_at_10_per_μm_eV": 5.1, "direct_absorption_at_589_nm_per_μm": 0, "efficiency_of_an_ideal_solar_cell_0.5_μm_thick_by_direct_absorption_percent": 1.2}, "ground_state": {"method": "r²SCAN+U", "program": "dft", "energy_above_hull_meV_per_atom": 131, "magnetic_order": "ferromagnetic", "kind_of_order_is_decided_in_this_method": false}, "notes_on_the_results": {"notes": ["Every transition is moved up by 1.35 eV, which makes the least direct gap 3.12 eV, as in HSE06. That is also its band gap, to within 0.02 eV.", "The transition across r²SCAN+U's least direct gap, at the zone-boundary point k = (0.5, 0, 0), is forbidden or nearly so: its Kane energy 2|p|²/m is under 0.01 eV. The first transition at that point whose mean Kane energy is 1 eV or more lies 2.14 eV higher.", "Direct absorption that is under 1 per μm, but can still matter in a thick piece, begins at the least direct gap of 3.12 eV.", "Some polarisation reaches 1 per μm at 3.18 eV, but from 3.20 to 3.56 eV none does, and only at 3.61 eV do they all. The first polarisation lies along b and the last at 17° from a, 90° apart. In between, the strongest absorption falls back to 0.00 per μm, at 3.44 eV.", "Up to 10 eV, the mean ε₂, smoothed by 0.1 eV, has peaks of 4.9 at 7.0 eV and 6.7 at 7.9 eV.", "Sunlight (AM1.5G) offers 1.3 mA/cm² above the band gap of 3.11 eV, of which a film 500 nm thick on a mirror, with no reflection at its front, absorbs 0.5. With only the radiative loss of a perfect absorber with that gap, a film's efficiency would be 1.2%.", "A weaker band lies below the main absorption, and the onset at 1 per μm may be either's.", "The remaining notes are on the crystal's structure and ground state.", "The crystal's relaxation moved far from the starting structure.", "The magnetic order is undecided, since the lowest states are too close to rank with confidence.", "The gap depends on the order: in r²SCAN+U and on the same k-points, another state, with opposed spins and no net moment, has a gap that is 0.06 eV wider."]}, "run_times": {"this_property": ["HSE06 single point with band energies, 2 runs (18 atoms, 12 k-points, bands at 6 k-points, spin-polarised): 20 min each on 16 vCPUs (Intel Xeon).", "PBEsol+U single point, 2 runs (18 atoms, 4 k-points, spin-polarised): 21 s to 2.9 min each on 4 vCPUs (Intel Xeon).", "PBEsol+U search for the lowest filling of the orbitals (18 atoms, 4 k-points, spin-polarised, light settings): 4.6 min on 4 vCPUs (Intel Xeon).", "r²SCAN+U single point with independent-particle optics, 2 runs (18 atoms, 72 k-points, spin-polarised): 3.4 min (1 k-point for the optics, 59 empty bands) and 34 min (122 empty bands, k·p interpolation between the k-points) on 16 vCPUs (Intel Xeon).", "Together these used 21 vCPU-hours."]}}